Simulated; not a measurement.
{"material": "amorphous Si₆₇C₃₃ at 2.203 g/cm³", "family": "covalent amorphous films", "design": {"base": "Si", "second": "C", "second_percent": 33, "third": null, "third_percent": 0, "fourth": null, "fourth_percent": 0, "packing": 89}, "nominal_atomic_percent": {"C": 33.0, "Si": 67.0}, "method": "One cell of this glass, which learned potentials quenched from the melt and DFT then relaxed. One cell's values scatter about the glass's. Springs hindered gas molecules from forming while it was hot, and where there is Si they also hinder any O from bonding to C or H. The density is an input. So fast a quench leaves far more dangling bonds than a real film has, and the composition may really crystallise or unmix. VASP then calculated the cells in r²SCAN+rVV10 at one k-point, without spin. A learned potential proposes how the ions follow a strain or a field, and directions in which it slides are pinned. That can leave one cell's modulus a fifth too high. The moduli are Voigt's averages, an upper bound. Neighbours are counted within 0.4 Å of the sum of their covalent radii but not across four-membered rings, and their means are over the atoms other than hydrogen. The mean bond length averages each kind of bond's median, and leaves out bonds to hydrogen. The formation energy is from the elements' crystals and molecules, with no correction. The electrons' responses are plain r²SCAN's. The spectrum is of independent electrons on a finer mesh, with the empty bands raised by HSE06's shift. The index is at 633 nm, from ε∞ in a finite field, with that spectrum's dispersion.", "check_against_measurements": {"summary": "Against measurements on deposited films, at their measured densities, this method's mean error, and its root-mean-square error in a change, were: Young's modulus 15% high and 31% (9 cases, and 4 with no value); index 31% high and 76% (10 cases, and 7 with no value); dielectric constant κ 4% low and 23% (13 cases, and 1 with no value). Over amorphous materials of all sorts, they were 1% high and 2% for 50 bond lengths, and 1% high and 13% for 53 coordination numbers. The index did no better than predicting no change. No formation energy or thermal conductivity was compared.", "properties": {"Young's modulus": {"bar": "missed, with an error in a change of 31%, against a bar of 22% and 143% for predicting no change", "least_change_taken_as_resolved": "37%"}, "dielectric constant κ": {"bar": "missed, with an error in a change of 23%, against a bar of 15% and 40% for predicting no change", "least_change_taken_as_resolved": "27%"}, "mean bond length": {"bar": "missed, with an error in a change of 2.7% among films, against a bar of 2% and 22% for predicting no change", "least_change_taken_as_resolved": "4%"}, "mean coordination number": {"bar": "missed, with an error in a change of 13% (15% among films), against a bar of 10% and 69% for predicting no change", "least_change_taken_as_resolved": "17%"}}, "failed": {"refractive index": "an error in a change of 76%, against a bar of 3.5% and 18% for predicting no change"}}, "atoms_in_the_cell": {"C": 33, "Si": 67}, "density_g_per_cm3": 2.203, "youngs_modulus_gpa": 125.945, "mean_coordination": 3.86, "mean_bond_length_angstrom": 2.089, "formation_energy_ev_per_atom": 0.372, "pressure_gpa": -5.332, "bulk_modulus_gpa": 68.314, "shear_modulus_gpa": 52.797, "hse06_gap_between_levels_at_gamma_ev": 0.231, "failures": ["It gave no response to a field. Its gap in r²SCAN is under 0.25 eV, which is too narrow for a finite field."], "structure_from_the_learned_potential": {"cubic_cell_side_angstrom": 11.975, "positions_angstrom": {"C": [[7.006, 2.609, 7.561], [9.519, 3.818, 7.329], [4.152, 11.276, 9.586], [0.362, 7.773, 0.834], [6.068, 10.083, 1.917], [1.79, 9.773, 10.829], [9.668, 4.093, 2.593], [8.866, 1.665, 5.368], [0.312, 2.031, 7.686], [7.485, 7.465, 3.448], [7.051, 5.393, 8.675], [2.744, 6.945, 10.973], [1.835, 8.155, 3.668], [4.974, 6.149, 4.768], [4.765, 9.094, 4.021], [11.468, 3.241, 5.071], [0.474, 5.117, 7.458], [9.912, 5.674, 9.71], [7.85, 8.102, 10.133], [4.449, 7.283, 1.898], [7.266, 4.055, 4.734], [4.917, 8.984, 11.207], [6.647, 4.817, 2.233], [8.751, 6.311, 0.607], [0.217, 5.599, 2.864], [7.411, 1.76, 2.655], [2.932, 9.651, 1.255], [4.879, 3.603, 9.517], [10.695, 6.161, 5.056], [3.348, 8.728, 8.43], [7.513, 3.956, 11.351], [5.835, 6.147, 11.25], [0.485, 7.661, 8.908]], "Si": [[11.562, 0.55, 6.905], [0.204, 5.83, 1.008], [5.897, 4.116, 7.889], [1.696, 6.197, 3.815], [4.059, 0.21, 11.257], [1.641, 5.354, 10.998], [11.684, 10.716, 1.807], [11.722, 8.206, 7.223], [1.953, 8.368, 0.043], [9.648, 7.08, 6.349], [11.838, 5.886, 9.234], [2.977, 3.819, 9.507], [7.659, 0.807, 4.269], [4.488, 7.206, 11.841], [0.406, 6.228, 5.912], [8.775, 2.555, 8.544], [5.86, 10.744, 8.855], [3.356, 8.661, 2.733], [5.923, 8.326, 2.716], [5.546, 0.708, 5.219], [7.119, 5.43, 0.531], [8.931, 10.737, 4.605], [6.694, 5.726, 3.937], [3.958, 5.832, 3.098], [10.965, 4.47, 3.845], [9.58, 9.567, 1.268], [9.218, 7.115, 10.878], [3.513, 9.639, 10.033], [9.994, 4.858, 0.943], [1.875, 10.993, 0.328], [5.149, 8.515, 7.87], [5.501, 10.757, 3.649], [5.927, 0.96, 7.766], [10.872, 6.975, 3.405], [2.428, 5.218, 7.695], [8.901, 5.445, 8.117], [6.192, 4.664, 10.288], [6.805, 9.497, 10.704], [4.581, 7.892, 5.491], [3.44, 0.148, 8.089], [9.211, 0.35, 6.68], [7.113, 2.176, 11.689], [5.735, 1.675, 1.65], [7.953, 3.596, 2.99], [9.31, 4.046, 10.685], [11.468, 3.558, 6.888], [0.26, 9.332, 9.867], [2.522, 9.991, 7.243], [7.532, 10.644, 0.809], [8.941, 7.405, 2.16], [6.555, 7.043, 9.451], [5.46, 3.132, 4.684], [5.412, 1.851, 10.04], [4.646, 10.209, 0.613], [0.317, 8.612, 2.631], [4.421, 4.798, 6.09], [8.184, 3.193, 6.122], [2.177, 8.31, 5.528], [0.247, 10.434, 7.741], [10.917, 8.524, 11.643], [10.275, 0.16, 2.945], [5.043, 3.834, 2.448], [1.862, 1.915, 8.542], [10.664, 1.655, 4.782], [8.141, 8.496, 4.964], [8.406, 0.871, 1.334], [2.377, 7.262, 9.016]]}}, "structure_relaxed_by_dft": {"cubic_cell_side_angstrom": 11.975, "positions_angstrom": {"C": [[7.005, 2.57, 7.565], [9.499, 3.802, 7.329], [4.159, 11.287, 9.633], [0.365, 7.786, 0.855], [6.108, 10.074, 1.918], [1.813, 9.784, 10.86], [9.681, 4.07, 2.643], [8.828, 1.64, 5.286], [0.293, 2.051, 7.692], [7.503, 7.456, 3.465], [7.043, 5.363, 8.673], [2.752, 6.93, 11.001], [1.867, 8.162, 3.674], [4.983, 6.155, 4.784], [4.805, 9.122, 4.047], [11.447, 3.25, 5.079], [0.471, 5.13, 7.469], [9.912, 5.665, 9.723], [7.875, 8.091, 10.103], [4.477, 7.28, 1.905], [7.246, 4.025, 4.744], [4.945, 8.966, 11.206], [6.645, 4.819, 2.253], [8.766, 6.304, 0.631], [0.216, 5.638, 2.889], [7.399, 1.75, 2.589], [2.969, 9.646, 1.264], [4.87, 3.581, 9.509], [10.719, 6.182, 5.06], [3.329, 8.726, 8.457], [7.504, 3.945, 11.377], [5.853, 6.153, 11.235], [0.473, 7.65, 8.986]], "Si": [[11.521, 0.521, 7.078], [0.21, 5.843, 1.029], [5.874, 4.103, 7.88], [1.718, 6.217, 3.824], [4.095, 0.209, 11.343], [1.661, 5.323, 11.054], [11.754, 10.746, 1.781], [11.631, 8.204, 7.351], [1.966, 8.364, 0.06], [9.642, 7.061, 6.366], [11.843, 5.869, 9.283], [2.965, 3.804, 9.547], [7.607, 0.776, 4.182], [4.502, 7.206, 11.847], [0.416, 6.29, 5.94], [8.643, 2.775, 8.638], [5.856, 10.742, 8.834], [3.386, 8.661, 2.741], [5.93, 8.323, 2.723], [5.526, 0.729, 5.208], [7.126, 5.427, 0.546], [9.006, 10.714, 4.387], [6.703, 5.723, 3.958], [3.975, 5.824, 3.1], [10.972, 4.538, 3.902], [9.596, 9.569, 1.287], [9.239, 7.118, 10.881], [3.526, 9.642, 10.056], [10.019, 4.846, 0.976], [1.914, 10.991, 0.353], [5.139, 8.487, 7.876], [5.417, 10.826, 3.586], [5.883, 0.931, 7.711], [10.897, 7.037, 3.418], [2.423, 5.191, 7.711], [8.89, 5.464, 8.126], [6.188, 4.643, 10.296], [6.816, 9.501, 10.672], [4.581, 7.891, 5.502], [3.456, 0.142, 8.118], [9.425, 0.164, 6.285], [7.073, 2.159, 11.661], [5.675, 1.638, 1.644], [7.932, 3.576, 2.978], [9.306, 4.074, 10.75], [11.442, 3.573, 6.891], [0.272, 9.339, 9.924], [2.482, 9.982, 7.273], [7.555, 10.623, 0.761], [8.964, 7.411, 2.171], [6.548, 7.019, 9.472], [5.419, 3.132, 4.666], [5.378, 1.803, 10.001], [4.673, 10.182, 0.609], [0.343, 8.655, 2.652], [4.413, 4.796, 6.101], [8.164, 3.14, 6.119], [2.201, 8.303, 5.53], [0.22, 10.41, 7.84], [10.922, 8.518, 11.669], [10.269, 0.214, 2.74], [5.02, 3.824, 2.415], [1.864, 1.913, 8.549], [10.512, 1.837, 4.512], [8.198, 8.522, 4.935], [8.377, 0.871, 1.228], [2.368, 7.261, 9.064]]}}, "run_times": ["melt and quenches on learned NEPs in LAMMPS, and an anneal on PET-MAD-S 1.6, 6 runs (100 atoms): 4,181 to 5,051 s each on 4 vCPUs (AMD EPYC).", "r²SCAN+rVV10 relaxation in VASP, 3 runs (100 atoms): 895 to 932 s each on 16 vCPUs (AMD EPYC).", "r²SCAN response to a field in VASP (100 atoms): 2,345 s on 16 vCPUs (AMD EPYC).", "r²SCAN+rVV10 force constants in VASP (100 atoms): 704 s on 16 vCPUs (AMD EPYC).", "r²SCAN+rVV10 elastic constants in VASP, 3 runs (100 atoms): 1,010 to 1,697 s each on 16 vCPUs (AMD EPYC).", "HSE06 levels in VASP, 2 runs (100 atoms): 84 to 98 s each on 16 vCPUs (AMD EPYC).", "r²SCAN optical spectrum in VASP, 2 runs (100 atoms): 400 to 420 s each on 16 vCPUs (AMD EPYC).", "r²SCAN response to a field in VASP, with no result: 75 s on 16 vCPUs (AMD EPYC)."]}